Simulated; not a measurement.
{"formula": "NiPdGaAl", "space_group": "F-43m", "property": "orbital make-up of the electronic states", "method": {"name": "r²SCAN, with Löwdin's projections of the states", "program": "our DFT code", "known_error": "In our tests on 61 crystals, our DFT code and VASP agreed within 0.05 eV on a centre and 1 point on a share nine times in ten, but another choice of orbitals often changes a share by 10 to 60% of itself, and typically moves a centre by 0.1 eV, or by 0.3 for an early metal's d and 0.7 for a metal's p."}, "notes": ["Our DFT code projects the states on free atoms' orbitals, made orthogonal by Löwdin's method, and our own script averages over energy, so counts and shares are approximate.", "A shell's centre is the mean energy of the middle 80% of its filled states, over all its element's atoms, and its marks are the means around their 10% and 90% points. Its count includes its share of the bonds, so a formally empty shell has one too.", "Energies are from the Fermi level, and states are counted down to −12 eV, or −17 for Ga 4s, Ga 4p and Al 3p. A shell may have gaps between its marks, so its centre is a mean and needn't be a level. Weight in a distant band can pull a mark far out, and the centre too.", "Densities of states are of both spins, and are converged to about 5%, except beside narrow peaks and in dips. Those at the Fermi level are averaged over about 0.1 eV, so beside a steep edge they take in its tail.", "The rest of the states lies in shells that aren't named, such as most elements' outer s, or in no orbital, as between the atoms. Most metals' empty p shells aren't projected on, so their neighbours' counts and shares take in part of that weight."], "values": {"filled_shells": {"Ni 3d": {"electrons_per_atom": 9.0, "centre_eV": -2.0, "lower_mark_eV": -3.5, "upper_mark_eV": -0.9}, "Pd 4d": {"electrons_per_atom": 9.3, "centre_eV": -4.33, "lower_mark_eV": -6.3, "upper_mark_eV": -2.1}, "Ga 4s": {"electrons_per_atom": 1.0, "centre_eV": -8.0, "lower_mark_eV": -10.3, "upper_mark_eV": -3.2}, "Ga 4p": {"electrons_per_atom": 2.4, "centre_eV": -4.47, "lower_mark_eV": -8.1, "upper_mark_eV": -1.0}, "Al 3p": {"electrons_per_atom": 2.2, "centre_eV": -4.59, "lower_mark_eV": -9.1, "upper_mark_eV": -1.0}}, "states_at_the_fermi_level_per_eV_per_atom": 0.36, "mean_states_per_eV_per_atom_in_ranges_from_the_fermi_level": {"−1.5 to 0 eV": 0.5, "−0.3 to 0 eV": 0.41, "0 to 0.3 eV": 0.33, "0 to 1.5 eV": 0.25}, "shares_at_the_fermi_level_percent": {"Ni 3d": 35, "Ga 4p": 20, "Al 3p": 16, "Pd 4d": 14, "Ga 4s": 4, "the rest": 11}, "states_at_the_fermi_level_per_eV_per_atom_of_its_element": {"Ni 3d": 0.5, "Pd 4d": 0.21, "Ga 4s": 0.06, "Ga 4p": 0.28, "Al 3p": 0.24}}, "structure": {"cell": {"a": 5.947}, "sites": [["Ni", "4a", 0, 0, 0], ["Pd", "4b", 0.5, 0.5, 0.5], ["Ga", "4c", 0.25, 0.25, 0.25], ["Al", "4d", 0.75, 0.75, 0.75]], "relaxed_in": "r²SCAN", "starting_structure": "a calculated one from the Alexandria database"}, "ground_state": {"method": "r²SCAN", "program": "our DFT code", "energy_above_hull_meV_per_atom": 93, "magnetic_order": "none"}, "notes_on_the_results": {"notes": ["Within 1.5 eV of the Fermi level the density of states, per eV and atom and averaged over about 0.1 eV, is highest (0.91) at −0.70 eV. It stays above half of that from −0.88 to −0.28 eV. Within 1.5 eV of the Fermi level it is lowest (0.16) at the upper end of that range."]}, "run_times": {"this_property": ["Our DFT code, r²SCAN single point with density of states (4 atoms, 10×10×10 k-mesh, 19×19×19 k-mesh for the density of states): 35 s on 4 vCPUs (Intel Xeon)."]}}